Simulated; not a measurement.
{"formula": "Co2GeO4", "space_group": "R-3m", "property": "electric field gradients and quadrupole couplings", "method": {"name": "r²SCAN+U (U = 2.3 eV on Co)", "program": "dft", "known_error": "In our tests on 74 crystals, none a known magnet or with a U, 83 quadrupole couplings lay typically 10% from the measured ones, but small ones can be far off, and in four salts with nearly degenerate d orbitals Fe's Mössbauer splittings were mostly 1.6 to 3 times too large."}, "notes": ["The gradients are for atoms at rest. Vzz is the tensor's principal value of largest size. A coupling is the size of eQVzz/h, for the isotope's tabulated quadrupole moment Q (Stone, IAEA, INDC(NDS)-0833, 2021). A site's number counts its element's sites in the structure's order.", "The gradients are those of the magnetic state, whose order, uneven filling of the orbitals or slight distortion can give a site a gradient or an asymmetry that the structure's symmetry forbids. Where it makes a site's atoms differ, the largest is given. An NQR line leaves out the hyperfine field of that order, which would split it.", "The remaining notes are on the crystal's structure and ground state.", "In our tests on oxides, the gap in r²SCAN with a U missed measured ones by 0.5 eV on average, and was about as often too wide as too narrow.", "r²SCAN+U can choose the wrong magnetic order, or give one to a crystal that really has none.", "With a U, an order of the d orbitals can distort a crystal far more than it really does."], "caution": "The crystal's structure or ground state is in some doubt; see the notes after the results.", "values": {"sites": {"Co1": {"Vzz_1e21_V_per_m2": 11.0, "asymmetry": 0.13, "Vzz_axis": "at 51° to its shortest bond (to O)", "isotope": "59Co", "quadrupole_coupling_size_MHz": 112, "highest_NQR_line_MHz": 23.9}, "Co2": {"Vzz_1e21_V_per_m2": 11.1, "asymmetry": 0.05, "isotope": "59Co", "quadrupole_coupling_size_MHz": 113, "highest_NQR_line_MHz": 24.2}, "Ge": {"Vzz_1e21_V_per_m2": -0.108, "asymmetry": 0.68, "isotope": "73Ge", "quadrupole_coupling_size_MHz": 0.51, "highest_NQR_line_MHz": 0.082}, "O1": {"Vzz_1e21_V_per_m2": 11.1, "asymmetry": 0.01, "isotope": "17O", "quadrupole_coupling_size_MHz": 6.86, "highest_NQR_line_MHz": 2.06}, "O2": {"Vzz_1e21_V_per_m2": 10.6, "asymmetry": 0.07, "isotope": "17O", "quadrupole_coupling_size_MHz": 6.53, "highest_NQR_line_MHz": 1.96}}}, "structure": {"cell": {"a": 5.897, "c": 14.423}, "sites": [["Co", "3a", 0, 0, 0], ["Co", "9d", 0.5, 0, 0.5], ["Ge", "6c", 0, 0, 0.3756], ["O", "6c", 0, 0, 0.2525], ["O", "18h", 0.1645, 0.8355, 0.5833]], "relaxed_in": "r²SCAN+U (U = 2.3 eV on Co)", "starting_structure": "a calculated one from the Materials Project"}, "ground_state": {"method": "r²SCAN+U", "program": "dft", "energy_above_hull_meV_per_atom": 0, "magnetic_order": "antiferromagnetic"}, "notes_on_the_results": {"notes": ["By Löwdin's projections, Co1's d orbitals hold 7.24 electrons, and dxy + dx²−y² − (dxz + dyz)/2 − dz² is +0.44, with z along the axis of Vzz; Co2's d orbitals hold 7.24 electrons, and dxy + dx²−y² − (dxz + dyz)/2 − dz² is +0.44, with z along the axis of Vzz. These counts move charge from anions to cations, so they compare only between sites with like neighbours, and to about 0.03 electron. A positive imbalance makes Vzz more positive, but uneven p orbitals, which aren't counted, often outweigh it.", "The remaining notes are on the crystal's structure and ground state.", "The crystal's structure is within 0.1 Å of space group Fd-3m.", "The crystal's relaxation began in space group Fd-3m with 14 atoms in the primitive cell, and didn't keep that symmetry.", "The electrons with a U may settle in several states, and this is the lowest that a search found in this cell."]}, "run_times": {"this_property": ["r²SCAN+U single point with electric field gradients (28 atoms, 192 k-points, spin-polarised): 1.9 min on 16 vCPUs (AMD EPYC).", "r²SCAN+U single point (28 atoms, 192 k-points, spin-polarised): 3.6 min on 16 vCPUs (AMD EPYC).", "Together these used 87 vCPU-minutes."]}}